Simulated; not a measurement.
{"formula": "NiRhAs6", "space_group": "C2/m", "property": "relaxed structure and formation energy", "method": {"name": "r²SCAN", "program": "dft", "known_error": "On compounds other than oxides and halides in our tests, it missed measured formation enthalpies by 0.06 eV per atom and volumes by 1.6% on average. Its competing phases and elements may have used any of our builds. Put on one zero, their energies agreed within 0.13 meV per atom in nine of ten, but about one magnetic run in fifty ended in another state."}, "notes": ["A learned potential took the relaxation's first steps, and DFT finished it. No distortion of lower symmetry was looked for, except any that an order of spins or orbitals brings, so the crystal may be unstable against one.", "The hull is built from a list of measured and predicted phases of these elements, in the same method. Most of those were relaxed by a learned potential and then loosely by DFT, which in a few left the potential's cell as it was.", "In our tests the cohesive energies of 22 transition metals missed by 0.4 eV per atom on average, and a compound carries its elements' errors in proportion.", "The states at the Fermi level are averaged over about 0.1 eV.", "A label such as As1 counts that element's sites, in the structure's order.", "The formation energy is relative to ferromagnetic fcc Ni, fcc Rh and black As (not its usual form).", "Our list of phases has no other structure of this formula, so none was compared."], "structure": {"cell": {"a": 11.905, "b": 8.427, "c": 8.422, "beta": 134.94}, "sites": [["Ni", "4e", 0.25, 0.25, 0], ["Rh", "4f", 0.25, 0.25, 0.5], ["As", "4i", 0.149, 0, 0.2931], ["As", "4i", 0.1546, 0, 0.0039], ["As", "8j", 0.0041, 0.3526, 0.8519], ["As", "8j", 0.1478, 0.1524, 0.6522]], "relaxed_in": "r²SCAN", "before_relaxation": {"source": "a calculated one from the Alexandria database", "space_group": "C2/m", "cell": {"a": 12.001, "b": 8.505, "c": 8.503, "beta": 134.86}, "sites": [["Ni", "4e", 0.25, 0.25, 0], ["Rh", "4f", 0.25, 0.25, 0.5], ["As", "4i", 0.149, 0, 0.2939], ["As", "4i", 0.1546, 0, 0.0023], ["As", "8j", 0.0041, 0.3514, 0.852], ["As", "8j", 0.1489, 0.1522, 0.6535]]}}, "values": {"formation_energy_eV_per_atom": -0.321, "energy_above_hull_meV_per_atom": 31, "cohesive_energy_eV_per_atom": 3.74, "band_gap_eV": 0.0, "states_at_fermi_level_per_eV_per_atom": 0.39, "unenhanced_sommerfeld_coefficient_mJ_per_K2_per_mol_of_atoms": 0.91, "density_g_per_cm3": 6.79, "volume_Å3_per_atom": 18.69, "magnetic_order": "none", "dimensions_of_bonding": 3, "is_polar": false, "nearest_neighbours_Å": {"Ni–As": 2.39, "Rh–As": 2.44}, "neighbours": {"Ni": "6 As (4 at 2.39 and 2 at 2.40 Å) [NiAs₆ octahedron, angles 83 to 97°]", "Rh": "6 As (2 at 2.44 and 4 at 2.45 Å) [RhAs₆ octahedron, angles 83 to 97°]", "As1": "2 Rh at 2.44 Å and 2 As at 2.48 and 2.56 Å", "As2": "2 Ni at 2.40 Å and 2 As at 2.48 and 2.56 Å", "As3": "1 Ni at 2.39 Å, 1 Rh at 2.45 Å and 2 As at 2.48 and 2.56 Å", "As4": "1 Ni at 2.39 Å, 1 Rh at 2.45 Å and 2 As at 2.49 and 2.57 Å"}, "lowest_mixture_of_other_formulas": [{"formula": "RhAs3", "space_group": "Im-3", "share_of_atoms": 0.5, "formation_energy_eV_per_atom": -0.493, "structure_is_from": "the Materials Project"}, {"formula": "NiAs2", "space_group": "Pnnm", "share_of_atoms": 0.375, "formation_energy_eV_per_atom": -0.28, "structure_is_from": "the Materials Project"}, {"formula": "As", "share_of_atoms": 0.125}], "energy_above_that_mixture_meV_per_atom": 31}, "notes_on_the_results": {"notes": ["Through its 6 As, Ni shares corners with 2 Ni (Ni–As–Ni 122°) and 4 Rh. Through its 6 As, Rh shares corners with 4 Ni and 2 Rh (Rh–As–Rh 119°).", "The relaxed crystal is itself among the listed phases, one from Alexandria.", "No lower state came from starting with parallel or opposed spins. The first, coarse run had moments, which died in the relaxation."]}, "run_times": {"relaxation_and_ground_state": ["The learned potential PET-OMat, first guess at the structure, which DFT may not use (16 atoms): 9 s on 4 vCPUs (AMD EPYC).", "r²SCAN single point (16 atoms, 32 k-points, spin-polarised): 8 s on 16 vCPUs (AMD EPYC).", "r²SCAN single point (16 atoms, 288 k-points): 81 s on 4 vCPUs (Intel Xeon Platinum 8259CL).", "r²SCAN relaxation (16 atoms, 5×5×5 k-mesh, spin-polarised, 6 steps): 5 s on one H100 GPU.", "r²SCAN relaxation (16 atoms, 5×5×5 k-mesh, spin-polarised, 6 steps): 31 s on 16 vCPUs (AMD EPYC).", "r²SCAN single point, 4 runs (16 atoms, light settings): from 20 s (105 k-points) to 73 s (105 k-points, spin-polarised) on 4 vCPUs, summing to 3.0 min.", "r²SCAN single point, 7 runs (light settings): from 8 s (16 atoms, 120 k-points) to 38 s (32 atoms, 63 k-points, spin-polarised) on 16 vCPUs, summing to 2.8 min.", "r²SCAN single point with band energies (16 atoms, 180 k-points, bands at 249 k-points): 20 s on 16 vCPUs (AMD EPYC).", "Together these used 78 vCPU-minutes and 5 s of an H100."]}}